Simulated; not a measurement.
{"material": "amorphous Ta₅₁Si₃₄Hf₁₅ oxide", "nominal_atomic_percent": {"Hf": 4.61, "O": 69.28, "Si": 10.45, "Ta": 15.67}, "how_its_cells_were_made": "The learned potential PET-MAD-S 1.6 cooled 6 melts of about 102 atoms (starting temperature 4300 to 4500 K) at 95 to 99 K/ps, with its pressure corrected to DFT's, to 45% of their starting temperature, and then to 300 K in a few ps. VASP, in r²SCAN+rVV10 without spin, then relaxed each glass's atoms and volume at 0 K. Springs kept the hot anions from pairing. So fast a quench leaves more disorder than a real glass has, and the composition may really crystallise or unmix.", "cell": "Number 1 of 6. One cell's values scatter about the glass's.", "atoms_in_the_cell": {"Hf": 5, "O": 70, "Si": 10, "Ta": 16}, "structure": {"method": "A learned potential's quench, last relaxed in r²SCAN+rVV10 by our DFT code.", "cubic_cell_side_angstrom": 11.407, "positions_angstrom": {"Hf": [[10.59, 1.62, 10.96], [10.8, 4.8, 4.2], [10.84, 3.42, 7.77], [7.49, 6.8, 4.31], [7.64, 3.42, 3.78]], "O": [[2.47, 1.85, 0.65], [9.26, 5.74, 11.35], [4.49, 6.75, 7.31], [4.99, 1.37, 1.19], [3.48, 6.34, 3.6], [6.43, 8.11, 5.68], [0.76, 6.39, 4.26], [6.39, 5.07, 3.55], [7.15, 11.32, 7.2], [4.94, 1.35, 7.17], [3.95, 3.67, 4.23], [8.95, 0.37, 4.7], [9.79, 7.38, 9.48], [6.36, 11.16, 10.68], [5.45, 10.06, 1.71], [6.34, 5.1, 8.59], [3.92, 7.86, 1.62], [2.57, 5.22, 6.28], [8.85, 5.39, 4.18], [4.87, 8.93, 10.61], [1.6, 9.81, 0.58], [0.17, 0.42, 0.97], [4.95, 10.35, 6.05], [4.88, 0.91, 3.93], [8.04, 4.35, 1.61], [5.04, 10.47, 8.55], [0.85, 2.12, 7.26], [0.04, 8.81, 5.07], [9.93, 9.64, 0.11], [9.64, 2.87, 4.04], [0.35, 5.96, 10.6], [1.31, 10.99, 6.51], [7.3, 5.83, 6.15], [4.87, 3.75, 6.66], [11.32, 8.19, 2.39], [8.65, 10.54, 9.28], [9.97, 4.83, 8.92], [9.32, 8.81, 6.68], [2.1, 6.41, 8.57], [10.92, 4.48, 6.17], [4.59, 8.73, 4.02], [6.54, 2.6, 5.12], [7.42, 8.81, 0.19], [6.58, 7.22, 2.42], [2.12, 8.58, 3.54], [3.64, 11.27, 10.57], [9.98, 11.29, 7.05], [5.89, 6.44, 0.16], [9.38, 2.21, 6.5], [4.88, 2.67, 10.04], [10.57, 5.07, 2.21], [8.9, 0.84, 0.03], [2.77, 1.61, 5.52], [0.09, 1.23, 4.95], [7.37, 7.96, 8.4], [10.38, 10.53, 2.9], [1.2, 3.86, 3.87], [7.85, 10.82, 1.9], [0.91, 3.63, 9.31], [7.19, 1.83, 2.67], [5.1, 4.04, 1.4], [6.68, 10.35, 4.13], [0.83, 0.71, 9.93], [10.26, 3.34, 0.33], [3.65, 4.55, 8.71], [7.2, 2.38, 8.26], [8.64, 8.45, 3.87], [9.81, 1.87, 9.07], [11.19, 9.22, 8.35], [2.92, 4.38, 11.37]], "Si": [[4.97, 10.47, 10.14], [1.32, 1.17, 6.08], [9.94, 1.61, 5.03], [9.62, 4.62, 1.05], [0.65, 7.96, 3.83], [5.53, 11.25, 7.26], [3.52, 7.9, 3.16], [10.21, 5.93, 10.04], [3.26, 5.75, 7.66], [5.67, 9.38, 4.99]], "Ta": [[9.14, 8.8, 8.49], [6.39, 6.67, 7.46], [11.25, 9.82, 1.36], [4.61, 2.24, 5.33], [8.59, 1.01, 7.86], [5.95, 0.41, 2.47], [4.08, 2.84, 0.31], [5.64, 8.34, 0.84], [1.87, 5.02, 9.94], [2.58, 4.92, 4.45], [11.18, 9.89, 6.66], [1.91, 0.19, 11.3], [8.1, 10.55, 11.24], [5.56, 3.38, 8.33], [8.63, 10.27, 3.54], [6.4, 5.39, 1.6]]}}, "density": {"method": "The volume that VASP's r²SCAN+rVV10 gave after the learned potential's quench.", "known_error": "It was 4% from the measured density (root mean square) in 45 oxide glasses and dense films.", "g_per_cm3": 5.8}, "thermal_conductivity": {"method": "Calculated by the harmonic theory of Allen and Feldman, in r²SCAN+rVV10 without spin, by our plane-wave PAW DFT code. That relaxed the cell's atoms again at its volume, to 0.003 eV/Å, and found its force constants by perturbation theory, at 500 eV and Γ. They were interpolated to 4×4×4 wavevectors, with the long-ranged forces of the Born charges. A mode's diffusivity sums its couplings to the others by the heat flux, and we gave that sum's delta function a Gaussian's standard deviation of 1.2 meV, which is four spacings of the lower half of the modes. The modes have Bose–Einstein statistics, and the structure is frozen at every temperature. Anharmonicity, the long free paths of sound waves, any electrons' heat and a film's interfaces are left out.", "known_error": "It usually reads low, and it failed its check on films. For about 55 bulk oxide glasses at room temperature, it gave a median 0.8 of the measured value, and 0.65 to 1.1 for eight in ten. About a quarter of those were measured as diffusivities, which we multiplied by our own heat capacities. For 19 oxide and nitride films the median was 0.8 too, but that range was 0.5 to 1.6, and it predicted the changes between one laboratory's films no better than assuming none. In–Zn and In–Ga–Zn oxides read 0.45 to 0.75, and no oxide of Hf or Zr could be checked. Other temperatures are nearly unchecked, and the cold values can be much lower still, as Si₃N₄'s was at 100 K.", "at_300_k_w_per_m_k": 0.56, "along_x_y_and_z_at_300_k_w_per_m_k": [0.596, 0.554, 0.53], "by_temperature_w_per_m_k": {"100 K": 0.311, "150 K": 0.405, "200 K": 0.471, "250 K": 0.521, "300 K": 0.56, "400 K": 0.615, "500 K": 0.649, "600 K": 0.671}}, "dielectric_response": {"method": "Perturbation theory in r²SCAN+rVV10 by our DFT code, on a shifted 2×2×2 mesh, with the ions' part from the harmonic modes at Γ. One soft mode can dominate that part in a cell.", "known_error": "These weren't themselves checked against measurements. In 356 oxide cells both constants were a median 2% above those of a method in VASP, whose static constant erred by about 25% against measured oxides. That one was 1.6 to 1.8 times too high for five of nine films with much La or Zr, and only 0.4 to 0.6 of the four highest measured constants, those of Nb₂O₅, SrTa₂O₆, LaLuO₃ and a bismuth borate.", "electronic_dielectric_constant": 3.37, "static_dielectric_constant": 12.3, "mean_born_charges_e": {"Hf": 4.89, "O": -2.16, "Si": 3.75, "Ta": 5.59}}, "run_times": ["r²SCAN+rVV10 relaxation, perturbation theory with a field and Allen–Feldman sums in our DFT code (101 atoms): 610 s on 16 vCPUs (AMD EPYC)."]}